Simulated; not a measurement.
{"formula": "BaAgSb", "space_group": "P-6m2", "property": "spin–orbit splittings at the band edges", "method": {"name": "r²SCAN with spin–orbit coupling", "program": "dft", "known_error": "In our tests on 11 semiconductors with no atom heavier than tellurium, r²SCAN's split-off energies were typically 5% under the measured ones (in Carrier and Wei, arXiv:cond-mat/0403409), while its gaps are usually too narrow, and its spin splittings have had only one test against measurement (Sakano et al., arXiv:1205.3005)."}, "notes": ["The bands, and so the gap, were made self-consistent with spin–orbit coupling, with no atom moved."], "caution": "The crystal's structure or ground state is in some doubt; see the notes after the results.", "values": {"r²SCAN_gap_without_the_coupling_eV": 0.13, "r²SCAN_gap_with_the_coupling_eV": 0.0}, "structure": {"cell": {"a": 4.793, "c": 4.74}, "sites": [["Ba", "1a", 0, 0, 0], ["Ag", "1d", "1/3", "2/3", 0.5], ["Sb", "1f", "2/3", "1/3", 0.5]], "relaxed_in": "r²SCAN+rVV10", "starting_structure": "a calculated one from the Alexandria database"}, "ground_state": {"method": "r²SCAN+rVV10", "program": "dft", "energy_above_hull_meV_per_atom": 33, "magnetic_order": "none"}, "notes_on_the_results": {"notes": ["With the coupling any gap is under 0.05 eV in this functional, so there are no band edges to tell of.", "HSE06 with the coupling keeps a gap, of 0.19 eV.", "The remaining notes are on the crystal's structure and ground state.", "The crystal lies 33 meV per atom above another structure of this formula, one from the Materials Project in space group P6_3/mmc.", "In r²SCAN+rVV10, a gap as narrow as this crystal's is often half the real one, or less.", "Spin–orbit coupling takes the ground state's density of states at the Fermi level from 0.00 to 0.12 per eV per atom."]}, "run_times": {"this_property": ["r²SCAN single point, 2 runs (3 atoms): 5 s (5×5×5 k-mesh) and 7 s (8×8×8 k-mesh) on 4 vCPUs (AMD EPYC).", "r²SCAN single point with band energies, 2 runs (3 atoms, 7×7×7 k-mesh): 8 s (bands at 32 k-points) and 13 s (bands at 120 k-points) on 4 vCPUs (AMD EPYC).", "r²SCAN+SOC single point with band energies (3 atoms, 6×6×6 k-mesh, with a search for the band edges over many further k-points): 20 s on 4 vCPUs (AMD EPYC).", "Together these used 3.5 vCPU-minutes."]}}